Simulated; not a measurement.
{"formula": "LaRh3Si2", "space_group": "P6/mmm", "property": "relaxed structure and formation energy", "method": {"name": "r²SCAN", "program": "dft", "known_error": "On alloys and other crystals with few anions or none in our tests, it missed measured formation enthalpies by 0.05 eV per atom and volumes by 1.5% on average. Its competing phases and elements may have used one too. Put on one zero, their energies agreed within 0.13 meV per atom in nine of ten, but about one magnetic run in fifty ended in another state."}, "notes": ["A learned potential took the relaxation's first steps, and DFT finished it. No distortion of lower symmetry was looked for, except any that an order of spins or orbitals brings, so the crystal may be unstable against one.", "The hull is built from a list of measured and predicted phases of these elements, in the same method. Most of those were relaxed by a learned potential and then loosely by DFT, which in a few left the potential's cell as it was.", "In our tests the cohesive energies of 22 transition metals missed by 0.4 eV per atom on average, and a compound carries its elements' errors in proportion.", "The states at the Fermi level are averaged over about 0.1 eV.", "The formation energy is relative to double hcp La, fcc Rh and diamond Si.", "A real form can lie above another if it is made at high pressure or temperature. DFT can also misrank two forms, as r²SCAN puts rutile above anatase, and hcp Co above bcc."], "values": {"formation_energy_eV_per_atom": -1.075, "energy_above_hull_meV_per_atom": 44, "cohesive_energy_eV_per_atom": 6.01, "band_gap_eV": 0.0, "states_at_fermi_level_per_eV_per_atom": 0.23, "unenhanced_sommerfeld_coefficient_mJ_per_K2_per_mol_of_atoms": 0.54, "density_g_per_cm3": 8.4, "volume_Å3_per_atom": 16.6, "magnetic_order": "none", "dimensions_of_bonding": 3, "is_polar": false, "nearest_neighbours_Å": {"Rh–Si": 2.44, "La–Si": 3.25}, "neighbours": {"La": "6 Si at 3.25 Å, 12 Rh at 3.35 Å and 2 La at 3.63 Å", "Rh": "4 Si at 2.44 Å, 4 Rh at 2.81 Å and 4 La at 3.35 Å", "Si": "6 Rh at 2.44 Å, 3 La at 3.25 Å and 3 Si at 3.25 Å"}, "lowest_mixture_of_other_formulas": [{"formula": "LaRh6Si4", "space_group": "P-6m2", "share_of_atoms": 0.458, "formation_energy_eV_per_atom": -1.026, "structure_is_by_analogy": true}, {"formula": "LaRh2Si", "space_group": "Cmcm", "share_of_atoms": 0.333, "formation_energy_eV_per_atom": -1.071, "structure_is_by_analogy": true}, {"formula": "LaRh2Si2", "space_group": "I4/mmm", "share_of_atoms": 0.208, "formation_energy_eV_per_atom": -1.129, "structure_is_from": "the Materials Project"}], "energy_above_that_mixture_meV_per_atom": -12}, "measured": ["Measured on LaRh3Si2 (Imma): Sommerfeld coefficient 0.5 mJ/(K² mol of atoms) (below about 7 K, from the heat capacity, on a polycrystal).", "Measured on LaRh3Si2 (Imma): band gap 0 eV (a metal, no gap)."], "structure": {"cell": {"a": 5.625, "c": 3.635}, "sites": [["La", "1a", 0, 0, 0], ["Rh", "3g", 0.5, 0, 0.5], ["Si", "2c", "1/3", "2/3", 0]], "relaxed_in": "r²SCAN", "before_relaxation": {"source": "a calculated one from the Materials Project", "space_group": "P6/mmm", "cell": {"a": 5.62, "c": 3.645}, "sites": [["La", "1a", 0, 0, 0], ["Rh", "3g", 0.5, 0, 0.5], ["Si", "2c", "1/3", "2/3", 0]]}}, "notes_on_the_results": {"notes": ["The crystal lies 44 meV per atom above another structure of this formula, one from the Materials Project in space group Imma. That structure has a formation energy of −1.118 eV per atom and 16.4 Å³ per atom, and is listed with 12 atoms in its primitive cell. On its own mesh of k-points, that structure's gap is zero in r²SCAN. The Materials Project or the COD lists a sample in that space group.", "The relaxed crystal is itself among the listed phases, one from the Materials Project, and the Materials Project or the COD lists a sample in its space group.", "No lower state came from starting with parallel spins."]}, "run_times": {"relaxation_and_ground_state": ["The learned potential PET-MAD, first guess at the structure, which DFT may not use (6 atoms): 14 s on 4 vCPUs (AMD EPYC).", "r²SCAN single point, 5 runs (6 atoms): from 6 s (112 k-points, spin-polarised) to 9 s (1,134 k-points) on 4 vCPUs (AMD EPYC), summing to 36 s.", "r²SCAN relaxation (6 atoms, 490 k-points, 5 steps): 11 s on 4 vCPUs (AMD EPYC).", "r²SCAN relaxation (6 atoms, 1,134 k-points, 3 steps): 6 s on 16 vCPUs (AMD EPYC).", "r²SCAN single point with band energies (6 atoms, 539 k-points, bands at 190 k-points): 9 s on 4 vCPUs (AMD EPYC).", "Together these used 6.3 vCPU-minutes."]}}